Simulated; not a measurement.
{"formula": "U2TaS6", "space_group": "P2_1/c", "property": "band gap", "method": {"name": "HSE06, without phonons or spin–orbit coupling", "program": "dft", "known_error": "We have no test on such magnets, and in our tests on four magnetic dioxides of actinides HSE06 missed the measured gap by 0.3 eV on average."}, "notes": ["Whether the gap is direct is judged in the zone of the magnetic cell, which is twice as large as the crystal's primitive cell and folds its bands.", "Spin–orbit coupling, which is left out, splits a partly filled f shell, and may change this gap markedly.", "The remaining notes are on the crystal's structure and ground state.", "A partly filled 5f shell has several states in r²SCAN, and a calculation can end in one that is up to 0.1 eV per atom above the lowest, with another gap and another ranking of the magnetic orders.", "The ground state's moments on uranium are the spins alone, without the orbital moments that spin–orbit coupling brings. The real moments on uranium, and their order, may be quite different, or they may vanish.", "r²SCAN puts the filled 5f levels of uranium too high and the empty ones too low, so the real gap may be much wider than r²SCAN's.", "r²SCAN can choose the wrong magnetic order, or give one to a crystal that really has none."], "caution": "Some of these results are doubtful; see the notes after them.", "structure": {"cell": {"a": 6.237, "b": 7.202, "c": 10.641, "beta": 124.71}, "sites": [["U", "4e", 0.2828, 0.1202, 0.7476], ["Ta", "2a", 0, 0, 0], ["S", "4e", 0.1342, 0.0325, 0.2629], ["S", "4e", 0.2114, 0.6946, 0.0605], ["S", "4e", 0.3916, 0.1657, 0.061]], "relaxed_in": "r²SCAN", "starting_structure": "a guess, made by putting other elements into a known structure and scaling its cell"}, "values": {"band_gap_eV": 0.55, "gap_type": "indirect", "least_direct_gap_eV": 0.74, "band_gap_with_spin_orbit_eV": null}, "ground_state": {"method": "r²SCAN", "program": "dft", "energy_above_hull_meV_per_atom": 21, "band_gap_eV": 0.16, "band_gap_with_spin_orbit_eV": 0.18, "magnetic_order": "antiferromagnetic"}, "notes_on_the_results": {"notes": ["HSE06 can hold up moments and open a false gap in a compound of a 4d or 5d metal that is really a metal, as many ruthenates and molybdates are.", "HSE06 with spin–orbit coupling isn't set up here for magnets. The change that the coupling makes in r²SCAN would leave a gap of 0.57 eV, but what it does to this partly filled shell there needn't hold in HSE06.", "The remaining notes are on the crystal's structure and ground state.", "The ground state's band edges weren't searched for again with spin–orbit coupling, so its gap with that may be too wide."]}, "run_times": {"this_property": ["HSE06 single point with band energies, 5 runs (36 atoms, 12 k-points, spin-polarised): from 11 min to 31 min (both of those: bands at 8 k-points) on 32 vCPUs (AMD EPYC), summing to 89 min.", "PBEsol+U single point, 5 runs (36 atoms, 6 k-points, spin-polarised): 64 s to 2.7 min each on 4 vCPUs, summing to 8.5 min.", "PBEsol+U search for the lowest filling of the orbitals (36 atoms, 6 k-points, spin-polarised, light settings): 8.8 min on 16 vCPUs (Intel Xeon).", "Together these used 50 vCPU-hours."]}}